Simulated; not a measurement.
{"formula": "Ba2InNbO6", "space_group": "P4/mmm", "property": "relaxed structure and formation energy", "method": {"name": "r²SCAN", "program": "dft", "known_error": "On oxides and halides in our tests, it missed measured formation enthalpies by 0.07 eV per atom and volumes by 1% on average. Its competing phases and elements may have used any of our builds. Put on one zero, their energies agreed within 0.13 meV per atom in nine of ten, but about one magnetic run in fifty ended in another state."}, "notes": ["A learned potential took the relaxation's first steps, and DFT finished it. No distortion of lower symmetry was looked for, except any that an order of spins or orbitals brings, so the crystal may be unstable against one.", "The hull is built from a list of measured and predicted phases of these elements, in the same method. Most of those were relaxed by a learned potential and then loosely by DFT, which in a few left the potential's cell as it was.", "In our tests the cohesive energies of 22 transition metals missed by 0.4 eV per atom on average, and a compound carries its elements' errors in proportion.", "A label such as O1 counts that element's sites, in the structure's order.", "The formation energy is relative to bcc Ba, tetragonal In, bcc Nb and O₂ molecules.", "The gap of an oxide of Zn, Cd, In or tetravalent Sn in r²SCAN is often half the real one."], "caution": "Some of these results are doubtful; see the notes after them.", "structure": {"cell": {"a": 4.141, "c": 8.43}, "sites": [["Ba", "2g", 0, 0, 0.2321], ["In", "1c", 0.5, 0.5, 0], ["Nb", "1d", 0.5, 0.5, 0.5], ["O", "2e", 0, 0.5, 0.5], ["O", "2f", 0, 0.5, 0], ["O", "2h", 0.5, 0.5, 0.2712]], "relaxed_in": "r²SCAN", "before_relaxation": {"source": "a calculated one from the Alexandria database", "space_group": "P4/mmm", "cell": {"a": 4.192, "c": 8.557}, "sites": [["Ba", "2g", 0, 0, 0.232], ["In", "1c", 0.5, 0.5, 0], ["Nb", "1d", 0.5, 0.5, 0.5], ["O", "2e", 0, 0.5, 0.5], ["O", "2f", 0, 0.5, 0], ["O", "2h", 0.5, 0.5, 0.2706]]}}, "values": {"formation_energy_eV_per_atom": -2.841, "energy_above_hull_meV_per_atom": 64, "cohesive_energy_eV_per_atom": 5.84, "band_gap_eV": 0.45, "gap_is_direct": false, "least_direct_gap_eV": 1.81, "density_g_per_cm3": 6.64, "volume_Å3_per_atom": 14.45, "magnetic_order": "none", "dimensions_of_bonding": 3, "is_polar": false, "nearest_neighbours_Å": {"Nb–O": 1.93, "In–O": 2.07, "Ba–O": 2.85}, "neighbours": {"Ba": "12 O (4 at 2.85, 4 at 2.95 and 4 at 3.06 Å) [BaO₁₂ cuboctahedron]", "In": "6 O (4 at 2.07 and 2 at 2.29 Å)", "Nb": "6 O (2 at 1.93 and 4 at 2.07 Å) [NbO₆ octahedron]", "O1": "2 Nb at 2.07 Å (180° apart) and 4 Ba at 3.06 Å", "O2": "2 In at 2.07 Å (180° apart) and 4 Ba at 2.85 Å", "O3": "1 Nb at 1.93 Å, 1 In at 2.29 Å (Nb–O–In 180°) and 4 Ba at 2.95 Å"}, "shortest_distances_of_other_pairs_Å": {"Ba–In": 3.52, "Ba–Nb": 3.7, "Ba–Ba": 3.91}, "lowest_mixture_of_other_formulas": [{"formula": "Ba5Nb4O15", "space_group": "P-3m1", "share_of_atoms": 0.436, "formation_energy_eV_per_atom": -3.21, "structure_is_from": "the Materials Project"}, {"formula": "Ba4InNbO8", "space_group": "Cmmm", "share_of_atoms": 0.382, "formation_energy_eV_per_atom": -2.897, "structure_is_by_analogy": true}, {"formula": "In2O3", "space_group": "Ia-3", "share_of_atoms": 0.182, "formation_energy_eV_per_atom": -1.851, "structure_is_from": "the Materials Project"}], "energy_above_that_mixture_meV_per_atom": 3}, "notes_on_the_results": {"notes": ["With a gap as narrow as this crystal's, r²SCAN can put the wrong valley lowest, as it does in Ge.", "Through its 12 O, Ba shares faces with 6 Ba, 4 In and 4 Nb, and corners with 12 Ba. Through its 6 O, In shares faces with 8 Ba, and corners with 4 In (In–O–In 180°) and 2 Nb. Through its 6 O, Nb shares faces with 8 Ba, and corners with 2 In and 4 Nb (Nb–O–Nb 180°).", "The crystal lies 64 meV per atom above another structure of this formula, one from the Materials Project in space group Fm-3m. That structure has a formation energy of −2.905 eV per atom and 14.3 Å³ per atom, and is listed with 10 atoms in its primitive cell. On its own mesh of k-points, that structure's gap is 4.0 eV in r²SCAN. The Materials Project or the COD lists a sample in that space group.", "No moments survive from a start with parallel spins.", "The band gap is indirect, from M to Γ. The least direct gap lies at Γ."]}, "run_times": {"relaxation_and_ground_state": ["The learned potential PET-MAD, first guess at the structure, which DFT may not use (10 atoms): 12 s on 4 vCPUs (AMD EPYC).", "r²SCAN single point, 3 runs (10 atoms): from 10 s (64 k-points, spin-polarised) to 15 s (512 k-points) on 4 vCPUs (AMD EPYC), summing to 37 s.", "r²SCAN relaxation (10 atoms, 128 k-points, 5 steps): 13 s on 4 vCPUs (AMD EPYC).", "r²SCAN single point with band energies, 2 runs (10 atoms, 144 k-points): 10 s (bands at 12 k-points) and 15 s (bands at 108 k-points) on 4 vCPUs (AMD EPYC).", "Together these used 5.8 vCPU-minutes."]}}